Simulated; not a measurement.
{"formula": "Cr3B7O13Br", "space_group": "F-43c", "property": "effective masses", "method": {"name": "r²SCAN+U without spin–orbit coupling or phonons, as the bare bands' conductivity masses, averaged over each edge's carriers at 300 K", "program": "The DFT code and BoltzTraP2 26.3.1"}, "notes": ["The distance to the next band is the least at one k-point, among the states within 0.1 eV of the edge.", "The masses are averaged over magnetic domains.", "The moments are held in their order, which a real crystal may have lost at 300 K. Another order, even of nearly the same energy, can halve or double a heavy mass.", "These masses can depend strongly on the U, and with the same U two codes differed by a quarter in one of our tests. Real carriers in such a crystal may hop as small polarons, which are left out.", "The remaining notes are on the crystal's structure and ground state.", "In our tests on oxides, the gap in r²SCAN with a U missed measured ones by 0.5 eV on average, and was about as often too wide as too narrow.", "r²SCAN+U can choose the wrong magnetic order, or give one to a crystal that really has none."], "caution": "Some of these results are doubtful; see the notes after them.", "structure": {"cell": {"a": 12.141}, "sites": [["Cr", "24c", 0, 0.25, 0.25], ["B", "24d", 0.25, 0, 0], ["B", "32e", 0.0799, 0.0799, 0.0799], ["O", "8a", 0, 0, 0], ["O", "96h", 0.0191, 0.0963, 0.1797], ["Br", "8b", 0.25, 0.25, 0.25]], "relaxed_in": "r²SCAN+U (U = 1 eV on Cr)", "starting_structure": "a measured one from the Crystallography Open Database"}, "values": {"electron_mass_mₑ": 30, "electron_density_of_states_mass_mₑ": 21, "effective_density_of_conduction_states_at_300_K_per_cm3": 2.4e+21, "conduction_bottom_at": "X", "distance_to_the_next_conduction_band_of_its_spin_eV": 0.0, "hole_mass_mₑ": 14, "hole_density_of_states_mass_mₑ": 11, "effective_density_of_valence_states_at_300_K_per_cm3": 8.8e+20, "valence_top_at": "L", "distance_to_the_next_valence_band_of_its_spin_eV": 0.0}, "ground_state": {"method": "r²SCAN+U", "program": "dft", "energy_above_hull_meV_per_atom": 0, "magnetic_order": "antiferromagnetic"}, "notes_on_the_results": {"notes": ["The gap of these bands, 2.51 eV, is well under HSE06's, 4.34, but HSE06 can overstate the gaps of such compounds, so either may be the nearer.", "The remaining notes are on the crystal's structure and ground state.", "The lowest calculated mixture of competing phases rests on the fitted energy of Cr, with which that metal's compounds are usually off by 0.1 eV for each of its atoms, and seldom by over 0.3. Alloys and other metal-rich compounds of Cr are left out in r²SCAN+U, and one of them might lower the mixture."], "on_the_method": {"known_error": "We have no test on magnets or on bands as narrow as its electrons' and holes', whose masses depend strongly on the functional and the U, and whose real carriers often hop as small polarons."}}, "run_times": {"this_property": ["r²SCAN+U single point with band energies, 4 runs (48 atoms, 5×5×5 k-mesh, spin-polarised): from 60 s (bands at 23 k-points) to 7.5 min (bands at 320 k-points) on 16 vCPUs (AMD EPYC), summing to 18 min.", "BoltzTraP2, band interpolation and Boltzmann transport (48 atoms, 12 bands, 148 irreducible k-points): 7 s on 4 vCPUs (Intel Xeon).", "Together these used 4.7 vCPU-hours."]}}